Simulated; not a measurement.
{"capacitor": "A film of tetragonal (P4mm) PbTiO₃ (001), 17 cation planes thick, ending in TiO₂, at the polar bulk's lattice, between SrO-ended SrIrO₃(001) electrodes", "model": "It's a periodic stack at 0 K, which starts as one domain with abrupt, coherent interfaces, though the search may move their outermost anions. One slab of the electrode joins the film's top to the next image's bottom, which shorts the capacitor. The cell's area is 15.0 Å², each plane has 1 of the film's cations, and the electrodes are strained onto it. All but three planes at each face of the film move sideways as one, so in its middle the octahedra can't tilt, nor the film polarise in its plane. Each electrode is centred on the fourfold axis of a simple perovskite's cell, and the stack is held to whatever symmetry it has.", "method": "Plane-wave PAW DFT in VASP 6.6.1 at 520 eV, with 6 irreducible k-points, Gaussian smearing of 0.15 eV and no spin. For each face the learned potential PET-MAD proposed structures, from the registries that keep a simple perovskite's fourfold axis, at one orientation of the electrode. The whole stack's atoms and its third cell vector were then relaxed in r²SCAN+rVV10, with PET-MAD proposing the steps. Every other method is a single point on that structure. A barrier is the distance from the Fermi level to the film's band edge, extrapolated to its outermost cations along the straight line of the electrostatic potential at its middle's atoms, whose slope is the field. In a polar (001) fluorite that line is fitted with a tail from each face, which falls to 31% a plane, so its field is the one that the middle would have without the faces' distortions. r²SCAN+rVV10's edges are those of a crystal that repeats the film's middle, on a Γ-centred mesh and without spin–orbit coupling. Each other method's edges are those, moved by its difference from r²SCAN+rVV10 in the bulk. r²SCAN+rVV10, PBEsol, LDA and RPBE, whose gaps are too small, are each self-consistent in the whole stack, as is TASK, whose gap is wider. The values with HSE06's edges keep r²SCAN+rVV10's potential and Fermi level in the stack. HSE06's shift of the bulk's edges is calculated with the PAW file Pb_d, and everything else with Pb_d_GW. The polarisation is the Berry phase of the crystal that repeats the middle, and the displacement field adds the electrons' response to the film's field, by PBEsol's optical permittivity. A layer's offset is null where it lacks a fifth or more of the bulk's anions. A contact is a pair within 1.2 times the sum of its covalent radii, and isn't a bond where anions lie between two metals.", "known_errors": "These ideal interfaces miss our marks against measured ones, which are rough, oxidised and full of defects. Our 52 barriers with HSE06's edges are a mean of 0.6 eV (28%) off, counting three that we couldn't calculate as wholly wrong, and their changes between electrodes 0.47 eV (94%), with 71% of signs right. In GaN the Fermi level always came out too near the valence band, by up to 1.2 eV. In our own tests, HSE06 in the whole stack differed from its edges alone by a mean of 0.15 eV, and by up to 0.7 (25%). An electrode twice as thick moved two stacks' barriers by up to 0.07 eV (3%), and Quantum ESPRESSO matched VASP's PBEsol barriers to a mean of 0.01 eV (under 1%). The barriers' changes on switching also miss our mark. Eight are a mean of 0.7 eV (130%) from measured ones, which is worse than guessing no change. SrRuO₃'s screening length on BaTiO₃ is 2.1 and 3.4 times two measured ones. An electrode twice as thick moved two stacks' changes by 0.05 eV (14 and 10%). Faces of nearly the same energy can have very different barriers, and the search can miss a lower one. Between HfO₂, Hf₀.₅Zr₀.₅O₂ and ZrO₂ on one electrode, beyond the usual shift between those films, 30% of the barriers differed by over 0.25 eV (14% of their mean), and the worst by 2.5 eV, which can reverse the change on switching. So such a difference may come from the face that was found, and not from the film or electrode.", "numerical_checks": "The relaxation took 9 DFT points, and left a largest force of 0.023 eV/Å. A single point with spin ended with moments of up to 0.72 µB, on Ir, and an energy 0.109 eV a cell lower. A finer k-mesh moves PBEsol's barriers by up to 0.073 eV (4.3% of its gap), and the voltage across the film from -1.250 to -1.204 V (by 4%). Spin moves r²SCAN+rVV10's barriers by up to 0.019 eV (0.9% of its gap), and the voltage across the film from -1.504 to -1.539 V (by 2%).", "doubts": ["Some of these results are doubtful; see the notes after them."], "the_film's_bulk": {"lattice": "stress-free", "atoms_in_its_cell": 5, "that_cell's_r²SCAN+rVV10_edges_A": [3.879, 3.879, 4.179], "angles_deg": [90.0, 90.0, 90.0], "gaps_eV": {"r²SCAN+rVV10": 2.04, "PBEsol": 1.7, "LDA": 1.64, "RPBE": 1.78, "TASK": 2.55, "HSE06": 2.94}, "the_polar_phase's_r²SCAN+rVV10_polarisation_across_the_film_uC_per_cm2": 91.8, "its_PBEsol_optical_permittivity": 6.77}, "the_electrodes": {"crystal": "cubic perovskite SrIrO₃", "face": "SrO-ended SrIrO₃(001)", "r²SCAN+rVV10_bulk_a_b_c_A": [3.96, 3.96, 3.96], "principal_strains_to_fit_the_film_percent": [-2.1, -2.1], "atomic_planes": 7, "atoms_in_its_first_plane": {"Sr": 1, "O": 1}}, "on_switching": {"about": "The downward state is the upward one inverted. Each electrode keeps one registry in both polarities, but its bonding can change. The effective screening length is ε₀ times the barrier's change over the displacement field's, and is negative where that bonding outweighs the imperfect screening.", "either_electrode": {"electron_barrier_with_the_polarisation_pointing_away_less_towards_it_eV": {"r²SCAN+rVV10": 1.5, "PBEsol": 1.25, "LDA": 1.21, "RPBE": 1.3, "TASK": 1.66, "the_methods_agree_in_sign": "yes", "PBEsol_on_a_finer_k-mesh": 1.2, "r²SCAN+rVV10_with_spin": 1.54}, "r²SCAN+rVV10_effective_screening_length_A": 0.127}}, "polarised_upwards": {"outcome": "It stays polar, with 60% of the bulk's polarisation across its middle.", "between_the_outermost_cation_planes_A": 32.25, "barriers_at_the_bottom_and_top_eV": {"HSE06's edges on r²SCAN+rVV10's line-up": {"for_electrons": [1.95, 0.44], "for_holes": [0.9, 2.4]}, "r²SCAN+rVV10": {"for_electrons": [1.42, -0.08], "for_holes": [0.53, 2.03]}, "PBEsol": {"for_electrons": [1.06, -0.19], "for_holes": [0.55, 1.8]}, "LDA": {"for_electrons": [1.01, -0.21], "for_holes": [0.54, 1.76]}, "RPBE": {"for_electrons": [1.12, -0.18], "for_holes": [0.57, 1.86]}, "TASK": {"for_electrons": [1.71, 0.05], "for_holes": [0.74, 2.41]}, "PBEsol_on_a_finer_k-mesh": {"for_electrons": [1.08, -0.12], "for_holes": [0.52, 1.73]}, "r²SCAN+rVV10_with_spin": {"for_electrons": [1.44, -0.1], "for_holes": [0.51, 2.05]}}, "upward_field_in_the_film_MV_per_cm": {"r²SCAN+rVV10": -4.7, "PBEsol": -3.9, "LDA": -3.8, "RPBE": -4.0, "TASK": -5.2}, "r²SCAN+rVV10_in_the_middle": {"upward_polarisation_of_its_structure_at_no_field_uC_per_cm2": 55.1, "upward_displacement_field_uC_per_cm2": 52.3, "strain_across_the_film_percent": -3.5}, "r²SCAN+rVV10_cation_planes_from_the_bottom": {"height_A": [0.0, 2.06, 4.02, 6.1, 8.05, 10.13, 12.09, 14.16, 16.11, 18.2, 20.15, 22.23, 24.18, 26.26, 28.22, 30.3, 32.25], "cations'_offset_above_their_layer's_anions_A": [0.22, 0.23, 0.2, 0.23, 0.2, 0.24, 0.2, 0.24, 0.2, 0.24, 0.2, 0.24, 0.2, 0.24, 0.2, 0.24, 0.17], "that_offset_in_the_bulk_A": [0.34, 0.47, 0.34, 0.47, 0.34, 0.47, 0.34, 0.47, 0.34, 0.47, 0.34, 0.47, 0.34, 0.47, 0.34, 0.47, 0.34], "states_at_the_Fermi_level_per_eV_and_cation": [0.0024, 0.0013, 0.00013, 2e-05, 3.7e-06, 3e-07, 1.5e-07, 3e-08, 6.8e-08, 1.6e-07, 7.3e-07, 1.5e-06, 1.4e-05, 2.2e-05, 0.0022, 0.00071, 0.011], "cations'_mean_Bader_charge_e": [2.31, 1.44, 2.32, 1.44, 2.32, 1.44, 2.31, 1.44, 2.31, 1.44, 2.31, 1.44, 2.31, 1.44, 2.31, 1.43, 2.29]}, "r²SCAN+rVV10_interfaces": {"bottom": {"outermost_cations_to_the_electrode's_first_plane_A": 2.05, "that_plane's_buckling_A": 0.22, "outermost_non-metals'_heights_beyond_those_cations_A": {"O": [0.22, 0.22]}, "contacts_from_the_film_to_the_electrode": [{"pair": "Ti–O", "per_nm2": 6.6, "shortest_and_mean_A": [2.16, 2.16]}, {"pair": "O–Sr", "per_nm2": 26.6, "shortest_and_mean_A": [2.6, 2.6]}, {"pair": "Ti–Sr", "per_nm2": 26.6, "shortest_and_mean_A": [3.36, 3.36]}, {"pair": "Pb–Sr", "per_nm2": 6.6, "shortest_and_mean_A": [4.01, 4.01]}], "Bader_charge_of_the_electrode's_nearer_half_e_per_nm2": 1.98, "outermost_non-metals'_mean_Bader_charges_e": {"O": -1.29}, "search": "Of 2 structures relaxed on PET-MAD, no other was distinct and low enough to try in DFT."}, "top": {"outermost_cations_to_the_electrode's_first_plane_A": 1.91, "that_plane's_buckling_A": 0.2, "outermost_non-metals'_heights_beyond_those_cations_A": {"O": [-0.17, -0.17]}, "contacts_from_the_film_to_the_electrode": [{"pair": "Ti–O", "per_nm2": 6.6, "shortest_and_mean_A": [1.81, 1.81]}, {"pair": "O–Sr", "per_nm2": 26.6, "shortest_and_mean_A": [2.92, 2.92]}, {"pair": "Ti–Sr", "per_nm2": 26.6, "shortest_and_mean_A": [3.4, 3.4]}, {"pair": "Pb–Sr", "per_nm2": 6.6, "shortest_and_mean_A": [3.96, 3.96]}], "Bader_charge_of_the_electrode's_nearer_half_e_per_nm2": 0.43, "outermost_non-metals'_mean_Bader_charges_e": {"O": -1.29}, "search": "Of 2 structures relaxed on PET-MAD, no other was distinct and low enough to try in DFT."}}, "r²SCAN+rVV10_structure": {"formula": "Ti9O36Pb8Sr4Ir3", "cell_A": [[3.879, 0.0, 0.0], [0.0, 3.879, 0.0], [0.0, 0.0, 48.441]], "atoms_x_y_z_A": "O 1.94 1.94 -6.22; Sr 0.00 0.00 -6.12; O 0.00 1.94 -4.29; O 1.94 0.00 -4.29; Ir 1.94 1.94 -4.11; O 1.94 1.94 -2.16; Sr 0.00 0.00 -1.95; O 1.94 0.00 -0.22; O 0.00 1.94 -0.22; Ti 1.94 1.94 0.00; O 1.94 1.94 1.83; Pb 0.00 0.00 2.06; O 1.94 0.00 3.82; O 0.00 1.94 3.82; Ti 1.94 1.94 4.02; O 1.94 1.94 5.86; Pb 0.00 0.00 6.10; O 1.94 0.00 7.85; O 0.00 1.94 7.85; Ti 1.94 1.94 8.05; O 1.94 1.94 9.89; Pb 0.00 0.00 10.13; O 1.94 0.00 11.88; O 0.00 1.94 11.88; Ti 1.94 1.94 12.09; O 1.94 1.94 13.93; Pb 0.00 0.00 14.16; O 1.94 0.00 15.92; O 0.00 1.94 15.92; Ti 1.94 1.94 16.11; O 1.94 1.94 17.96; Pb 0.00 0.00 18.20; O 1.94 0.00 19.95; O 0.00 1.94 19.95; Ti 1.94 1.94 20.15; O 1.94 1.94 21.99; Pb 0.00 0.00 22.23; O 1.94 0.00 23.98; O 0.00 1.94 23.98; Ti 1.94 1.94 24.18; O 1.94 1.94 26.03; Pb 0.00 0.00 26.26; O 1.94 0.00 28.02; O 0.00 1.94 28.02; Ti 1.94 1.94 28.22; O 1.94 1.94 30.06; Pb 0.00 0.00 30.30; O 1.94 0.00 32.07; O 0.00 1.94 32.07; Ti 1.94 1.94 32.25; O 1.94 1.94 34.06; Sr 0.00 0.00 34.26; O 0.00 1.94 35.91; O 1.94 0.00 35.91; Ir 1.94 1.94 36.16; O 1.94 1.94 38.16; Sr 0.00 0.00 38.26; O 0.00 1.94 40.07; O 1.94 0.00 40.07; Ir 1.94 1.94 40.24"}}, "notes_on_the_results": {"doubts": ["In this stack, in r²SCAN+rVV10 a band edge at a face is within 0.3 eV of the Fermi level or past it, so carriers may spill into the film and screen it more than they would with the true gap."]}, "run_times": ["r²SCAN+rVV10 relaxation of the film's bulk crystal in VASP (5 atoms): 538 s on 32 vCPUs (AMD EPYC).", "r²SCAN+rVV10, PBEsol, LDA, RPBE, TASK band edges of the film's bulk crystal in VASP (5 atoms): 48 s on 32 vCPUs (AMD EPYC).", "r²SCAN+rVV10, HSE06 band edges of the film's bulk crystal in VASP (5 atoms): 689 s on 32 vCPUs (AMD EPYC).", "r²SCAN+rVV10 Berry phases and PBEsol optical permittivity of the film's bulk crystal in VASP (5 atoms): 880 s on 32 vCPUs (AMD EPYC).", "r²SCAN+rVV10 relaxation of an electrode's bulk crystal in VASP (5 atoms): 329 s on 16 vCPUs (AMD EPYC).", "search for an interface's structure with the learned potential PET-MAD, 2 runs (35 atoms): 32 to 66 s each on 8 vCPUs (Intel Xeon).", "first relaxation of a capacitor with the learned potential PET-MAD (60 atoms): 13 s on 8 vCPUs (AMD EPYC).", "r²SCAN+rVV10 relaxation of a capacitor in VASP, with steps from PET-MAD (60 atoms): 2,204 s on 32 vCPUs (AMD EPYC).", "r²SCAN+rVV10 single point of a capacitor in VASP, with Bader charges by critic2 (60 atoms): 361 s on 32 vCPUs (AMD EPYC).", "PBEsol, LDA, RPBE single points of a capacitor in VASP (60 atoms): 336 s on 32 vCPUs (AMD EPYC).", "PBEsol single point of a capacitor in VASP (60 atoms): 386 s on 32 vCPUs (AMD EPYC).", "r²SCAN+rVV10 single point of a capacitor with spin in VASP (60 atoms): 1,113 s on 32 vCPUs (AMD EPYC).", "TASK single point of a capacitor in VASP (60 atoms): 324 s on 32 vCPUs (Intel Xeon).", "r²SCAN+rVV10 band edges and Berry phase of a crystal that repeats the film's middle in VASP (5 atoms): 148 s on 32 vCPUs (AMD EPYC)."]}